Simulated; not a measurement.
{"material": "amorphous C₈₆Si₁₄ at 2.152 g/cm³", "family": "covalent amorphous films", "design": {"base": "C", "second": "Si", "second_percent": 14, "third": null, "third_percent": 0, "fourth": null, "fourth_percent": 0, "packing": 70}, "nominal_atomic_percent": {"C": 86.0, "Si": 14.0}, "method": "One cell of this glass, which learned potentials quenched from the melt and DFT then relaxed. One cell's values scatter about the glass's. Springs hindered gas molecules from forming while it was hot, and where there is Si they also hinder any O from bonding to C or H. The density is an input. So fast a quench leaves far more dangling bonds than a real film has, and the composition may really crystallise or unmix. VASP then calculated the cells in r²SCAN+rVV10 at one k-point, without spin. A cell counts as relaxed if no force is over 0.15 eV/Å. A learned potential proposes how the ions follow a strain or a field, and directions in which it slides are pinned. That can leave one cell's modulus a fifth too high. The moduli are Voigt's averages, an upper bound. Neighbours are counted within 0.4 Å of the sum of their covalent radii but not across four-membered rings, and their means are over the atoms other than hydrogen. The mean bond length averages each kind of bond's median, and leaves out bonds to hydrogen. The formation energy is from the elements' crystals and molecules, whose runs had their own cutoff and k-meshes, with no correction. The electrons' responses are plain r²SCAN's. The spectrum is of independent electrons on a finer mesh, with the empty bands raised by HSE06's shift. The index is at 633 nm, from ε∞ in a finite field, with that spectrum's dispersion. A defect's absorption can pull a cell's index below √ε∞.", "check_against_measurements": {"summary": "Against measurements on deposited films, at their measured densities, this method's mean error, and its root-mean-square error in a change, were: Young's modulus 15% high and 31% (9 cases, and 4 with no value); index 31% high and 76% (10 cases, and 7 with no value); dielectric constant κ 4% low and 23% (13 cases, and 1 with no value). Over amorphous materials of all sorts, they were 1% high and 2% for 50 bond lengths, and 1% high and 13% for 53 coordination numbers. The index did no better than predicting no change. No formation energy or thermal conductivity was compared.", "properties": {"Young's modulus": {"bar": "missed, with an error in a change of 31%, against a bar of 22% and 143% for predicting no change", "least_change_taken_as_resolved": "37%"}, "dielectric constant κ": {"bar": "missed, with an error in a change of 23%, against a bar of 15% and 40% for predicting no change", "least_change_taken_as_resolved": "27%"}, "mean bond length": {"bar": "missed, with an error in a change of 2.7% among films, against a bar of 2% and 22% for predicting no change", "least_change_taken_as_resolved": "4%"}, "mean coordination number": {"bar": "missed, with an error in a change of 13% (15% among films), against a bar of 10% and 69% for predicting no change", "least_change_taken_as_resolved": "17%"}}, "failed": {"refractive index": "an error in a change of 76%, against a bar of 3.5% and 18% for predicting no change"}}, "atoms_in_the_cell": {"C": 86, "Si": 14}, "density_g_per_cm3": 2.152, "youngs_modulus_gpa": 187.655, "mean_coordination": 3.2, "mean_bond_length_angstrom": 1.594, "formation_energy_ev_per_atom": 0.545, "pressure_gpa": -2.108, "bulk_modulus_gpa": 118.602, "shear_modulus_gpa": 75.894, "failures": [], "structure_from_the_learned_potential": {"cubic_cell_side_angstrom": 10.324, "positions_angstrom": {"C": [[5.233, 1.835, 1.756], [2.299, 1.916, 8.817], [4.084, 9.461, 9.204], [6.985, 5.55, 8.019], [5.456, 8.337, 2.907], [8.217, 0.22, 1.67], [1.677, 2.964, 3.921], [1.954, 5.534, 0.813], [5.62, 9.052, 7.158], [7.982, 2.068, 0.267], [3.24, 0.229, 2.041], [7.314, 6.752, 6.013], [5.873, 9.304, 0.618], [8.22, 2.709, 5.949], [4.765, 8.49, 10.196], [7.592, 9.981, 3.951], [4.093, 7.398, 0.916], [2.29, 5.252, 3.431], [6.445, 5.265, 9.28], [7.306, 2.933, 9.635], [7.258, 7.646, 4.82], [6.924, 9.166, 4.942], [1.9, 3.069, 0.547], [4.129, 0.661, 5.242], [10.098, 8.094, 5.013], [5.727, 3.062, 1.998], [1.773, 1.791, 6.063], [2.567, 6.944, 0.281], [2.167, 9.601, 6.187], [5.06, 6.273, 0.749], [2.031, 1.88, 10.193], [4.937, 2.893, 4.336], [6.076, 4.113, 1.091], [8.83, 2.491, 1.255], [5.494, 7.55, 9.211], [5.001, 5.057, 3.008], [2.077, 4.165, 4.452], [2.292, 3.145, 8.106], [6.734, 6.799, 7.33], [7.225, 0.596, 6.664], [5.681, 6.309, 9.827], [6.66, 9.713, 6.297], [2.578, 5.699, 8.333], [7.968, 1.351, 5.703], [2.253, 4.217, 5.849], [8.845, 5.53, 3.562], [2.137, 4.317, 10.259], [7.615, 0.677, 0.505], [3.551, 9.842, 5.517], [5.865, 8.244, 4.345], [8.692, 3.518, 4.893], [0.866, 0.726, 3.846], [2.775, 9.772, 8.845], [8.541, 4.935, 4.795], [9.082, 2.974, 3.703], [8.833, 1.662, 3.476], [1.431, 1.773, 4.636], [7.385, 2.471, 8.255], [6.639, 4.08, 10.094], [7.948, 5.503, 5.938], [7.422, 9.772, 2.553], [1.808, 5.005, 2.198], [9.218, 1.248, 2.129], [2.392, 0.677, 8.14], [4.641, 1.78, 4.84], [10.134, 7.923, 6.322], [7.797, 3.324, 7.163], [5.395, 5.262, 1.639], [0.113, 7.862, 7.62], [6.192, 0.347, 8.879], [6.253, 9.057, 2.003], [5.173, 9.953, 8.312], [0.491, 1.124, 2.363], [7.7, 4.713, 7.122], [7.04, 1.136, 7.98], [6.501, 0.033, 10.254], [2.377, 4.371, 8.877], [2.097, 3.06, 6.663], [1.957, 0.607, 6.83], [2.551, 6.888, 9.042], [4.131, 7.749, 2.494], [4.304, 0.998, 1.965], [5.987, 7.804, 7.939], [3.661, 6.806, 5.496], [5.256, 3.713, 3.297], [8.19, 0.842, 4.403]], "Si": [[2.697, 8.972, 2.841], [1.911, 8.375, 7.959], [9.245, 4.146, 2.239], [10.242, 5.695, 0.572], [4.571, 8.308, 5.678], [1.143, 9.33, 4.609], [8.84, 7.344, 3.704], [3.793, 6.283, 3.719], [1.691, 0.449, 1.038], [1.164, 3.096, 2.212], [2.859, 5.717, 6.543], [9.46, 7.184, 9.147], [9.51, 7.793, 1.35], [1.356, 8.4, 0.969]]}}, "structure_relaxed_by_dft": {"cubic_cell_side_angstrom": 10.324, "positions_angstrom": {"C": [[5.168, 1.888, 1.776], [2.298, 1.855, 8.772], [4.06, 9.446, 9.218], [6.946, 5.547, 8.038], [5.448, 8.321, 2.925], [8.206, 0.212, 1.698], [1.731, 2.925, 3.86], [1.933, 5.524, 0.772], [5.552, 9.056, 7.16], [7.928, 2.065, 0.323], [3.205, 0.217, 2.008], [7.276, 6.739, 6.03], [5.861, 9.292, 0.643], [8.264, 2.686, 6.008], [4.73, 8.495, 10.219], [7.587, 9.96, 3.981], [4.055, 7.428, 0.943], [2.303, 5.221, 3.389], [6.411, 5.268, 9.298], [7.272, 2.932, 9.669], [7.197, 7.598, 4.831], [6.895, 9.175, 4.962], [1.912, 3.021, 0.507], [4.152, 0.687, 5.075], [9.997, 8.104, 5.021], [5.701, 3.102, 2.042], [1.832, 1.759, 5.996], [2.596, 6.921, 0.291], [2.176, 9.599, 6.041], [5.069, 6.312, 0.801], [2.018, 1.82, 10.144], [4.959, 3.04, 4.492], [6.051, 4.133, 1.125], [8.817, 2.491, 1.282], [5.468, 7.56, 9.234], [5.064, 5.108, 3.062], [2.109, 4.129, 4.398], [2.339, 3.096, 8.066], [6.695, 6.793, 7.344], [7.226, 0.572, 6.702], [5.668, 6.325, 9.862], [6.642, 9.701, 6.313], [2.619, 5.646, 8.319], [7.982, 1.327, 5.743], [2.325, 4.171, 5.796], [8.814, 5.489, 3.587], [2.162, 4.277, 10.234], [7.568, 0.689, 0.554], [3.509, 9.788, 5.091], [5.861, 8.197, 4.363], [8.725, 3.495, 4.95], [0.856, 0.713, 3.798], [2.763, 9.711, 8.771], [8.548, 4.899, 4.842], [9.082, 2.962, 3.736], [8.83, 1.655, 3.505], [1.475, 1.746, 4.578], [7.379, 2.463, 8.293], [6.595, 4.074, 10.111], [7.939, 5.483, 5.969], [7.433, 9.738, 2.571], [1.788, 5.007, 2.153], [9.211, 1.248, 2.141], [2.406, 0.621, 8.061], [4.696, 1.798, 4.78], [10.069, 7.963, 6.334], [7.813, 3.311, 7.21], [5.432, 5.305, 1.684], [0.104, 7.942, 7.609], [6.174, 0.34, 8.904], [6.254, 9.032, 2.018], [5.14, 9.96, 8.335], [0.477, 1.109, 2.327], [7.69, 4.709, 7.156], [7.035, 1.121, 8.018], [6.465, 0.034, 10.291], [2.426, 4.313, 8.853], [2.166, 3.022, 6.612], [2.014, 0.56, 6.739], [2.625, 6.831, 9.03], [4.091, 7.795, 2.517], [4.247, 1.037, 1.913], [5.939, 7.807, 7.946], [3.629, 6.824, 5.477], [5.317, 3.761, 3.376], [8.193, 0.829, 4.431]], "Si": [[2.977, 9.225, 3.256], [1.963, 8.302, 7.895], [9.245, 4.159, 2.261], [10.171, 5.756, 0.512], [4.52, 8.339, 5.677], [0.987, 9.344, 4.571], [8.79, 7.296, 3.746], [3.773, 6.291, 3.711], [1.666, 0.364, 0.979], [1.162, 3.025, 2.164], [2.86, 5.702, 6.522], [9.885, 7.599, 9.386], [9.538, 7.799, 1.525], [1.208, 8.403, 0.51]]}}, "run_times": ["melt and quenches on learned NEPs in LAMMPS, and an anneal on PET-MAD-S 1.6, 6 runs (100 atoms): 5,088 to 7,277 s each on 4 vCPUs (AMD EPYC).", "r²SCAN+rVV10 relaxation in VASP, 5 runs (100 atoms): 422 to 776 s each on 16 vCPUs (AMD EPYC, Intel Xeon).", "a step, with no result, 3 runs: 52 to 3,837 s each on 16 vCPUs (AMD EPYC).", "r²SCAN+rVV10 elastic constants in VASP, 5 runs (100 atoms): 799 to 1,055 s each on 16 vCPUs (AMD EPYC).", "HSE06 levels in VASP, 3 runs (100 atoms): 81 to 161 s each on 16 vCPUs (AMD EPYC).", "r²SCAN optical spectrum in VASP, 3 runs (100 atoms): 358 to 431 s each on 16 vCPUs (AMD EPYC)."]}